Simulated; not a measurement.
{"formula": "InPS4", "space_group": "I-4", "property": "the gap and the moments in a hybrid functional", "method": {"name": "a hybrid functional, starting from the crystal as relaxed in r²SCAN", "program": "dft", "settings": {"hybrid": "B3LYP"}, "run_in": "B3LYP", "as_run": ["The DFT code calculated the crystal as relaxed in r²SCAN, with no atom moved, in B3LYP, which has 20% exact exchange at every range, with parameters fitted to molecules."], "in_general": "Bands and any moments are made self-consistent in the hybrid from the ground state's magnetic order, with atoms held and without spin–orbit coupling. The less a crystal screens, the more exact exchange it needs. In our tests against 125 nonmagnetic solids' measured gaps, HSE06 was mostly nearer where PBE0 gave under 5 eV, which averaged 0.5 too wide. PBE0 was nearer above. Beyond 6.5 eV both fell short. The DFT code gives the levels and the moments, and our own scripts find the band edges among them."}, "notes": ["The DFT code calculated the crystal as relaxed in r²SCAN, with no atom moved, in B3LYP, which has 20% exact exchange at every range, with parameters fitted to molecules."], "structure": {"cell": {"a": 5.757, "c": 9.043}, "sites": [["In", "2a", 0, 0, 0], ["P", "2c", 0, 0.5, 0.25], ["S", "8g", 0.1953, 0.2688, 0.3693]], "relaxed_in": "r²SCAN", "starting_structure": "a measured one from the Crystallography Open Database"}, "values": {"band_gap_by_B3LYP_in_eV": 3.78}, "notes_on_the_results": {"notes": ["Band gap (B3LYP): 3.78 eV, indirect, from the zone-boundary point k = (0.5, 0.5, 0) to Γ. The least direct gap is 3.91 eV, at the zone-boundary point k = (0.5, 0.5, 0). r²SCAN's own gap is 2.87 eV, and its least direct gap is 2.93 eV. Here k is in the reciprocal axes of the conventional cell."]}, "run_times": {"this_calculation": ["B3LYP single point with band energies (6 atoms, 4×4×4 k-mesh, bands at 1 k-point): 11 s on 16 vCPUs (AMD EPYC)."]}}